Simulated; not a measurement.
{"step": "Al(N(CH3)2)3* + CuCl* → Al(N(CH3)2)3Cl* + Cu*", "face": "θ-CuAl₂(101)", "about": "Part of a network of reactions for the thermal atomic layer deposition of CuAl2 on itself. The slab was cut from the crystal at rev-vdW-DF2's lattice (a = 6.044, c = 4.870 Å), and is 6.3 Å thick, with its lowest 42% of atoms held and Al and Cu outermost. In rev-vdW-DF2 its surface energy is 20% above that of the lowest face that was tried, (001), at chemical potentials midway between those of the film's equilibria with its two neighbouring solids. In rev-vdW-DF2's tests of this slab with Cl, CO and an adatom, a finer k-mesh than the energies' moved an energy of adsorption by up to 0.03 eV (2.5%), a wider cell (where the site was the same) by 0.01 eV (1.1%), and more held layers by 0.11 eV (10.4%), where the percentages are of those energies' mean size. By rev-vdW-DF2's static energies this ending would take up more Al even at the film's Al-poor limit, so a lone fragment here binds to a face that would probably be partly covered. The film is taken to be this form of the crystal, though it may grow in another, or be amorphous.", "method": "Plane-wave PAW DFT in our DFT code. rev-vdW-DF2 made the structures and vibrations, from starts that learned potentials proposed, and r²SCAN+rVV10, optB88-vdW and RPBE are single points on those structures. optB88-vdW is close kin to rev-vdW-DF2, so their agreement shows little, and RPBE has no dispersion, so it binds large fragments too weakly. A star marks what is adsorbed. Each fragment is alone in its cell on a clean face, where a film that grows is crowded and rough. Energies are electronic, with no zero-point energy unless they say so. The slab is Al64Cu32, with its lowest 40 atoms held, in a cell of 1.88 nm² by 25 Å, with a dipole correction. Its k-mesh is 2×2 shifted for structures and 2×2 shifted for energies, which are extrapolated from a Gaussian smearing of 0.2 eV. Each energy had a search for lower electronic states. rev-vdW-DF2's also tested for a magnet, and the other methods have spin only where it found one. Wavenumbers are with the slab held still, so by the reduced mass the stretch of a bond to one of its atoms is too low, by up to about half where that atom is much the lighter. Reactants and products are each at their lowest found, and apart, from runs that aren't among those timed here. For a metal complex that any cycle doses, a whole silane, H2, O2, O3 and N2O, that is only among the forms in which it lands from the gas. Atoms count as bonded within 1.22 times the sum of their covalent radii plus 0.1 Å, and hollows of different stacking aren't told apart.", "search": "The learned potential PET-MAD began 36 scans and 80 guesses with the bonds half made, and refined the lowest, which it also tried at 24 other places. Another learned potential climbed from 32 copies of the lowest tops. DFT tried 3 of the lowest paths, and a lower one may exist. Moves between sites and conformers are taken to be faster than the step. One calculator jumped between all these structures, which is the likely cause of any warning on its trajectory's energy.", "known_errors": ["Against 15 barriers of small molecules on Ru, Rh, Ir and NiAl, derived from measurements (three are those of functionals that match molecular beams, one of them RPBE), the mean absolute error was 0.41 eV (46% of the mean size) in rev-vdW-DF2, 0.50 (55%) in r²SCAN+rVV10, 0.35 (39%) in optB88-vdW and 0.16 (18%) in RPBE. On average rev-vdW-DF2 put the 7 from the gas 0.56 eV (77%) too low, the 5 splittings on the surface 0.29 eV (31%) too low and the 3 recombinations 0.28 eV (22%) too high. In rev-vdW-DF2, 29 differences between them of over 0.2 eV (0.87 on average) were 58% off, and 86% had the right sign. So rev-vdW-DF2 missed our pass mark (0.2 eV and 25%, with differences under 50% off and 85% right in sign). RPBE met it. Trends between faces are barely tested. No measured case had a halogen, a precursor or a large ligand, or was on Mo or a silicide.", "In all 26 whole reactions that were checked against tabulated enthalpies (of metal halides, carbonyls and RuO₄), all four methods put the way from the gaseous precursor to the film too far uphill, by a mean 1.6 to 1.9 eV a molecule (47% to 57% of the mean size). Their spread doesn't show this error, and how it's shared among the steps is unknown.", "A random 162 steps were searched again on PET-MAD alone, about three times as hard and from another seed. In rev-vdW-DF2 its top was over 0.1 eV lower (about 14% of a typical barrier) in 24, and that much higher in 11. Only 10 of the lower ones were converged saddles that lead to the products, and those were at most 0.5 eV lower.", "As a test of the program alone, VASP made r²SCAN+rVV10 single points on the same structures for 1099 steps of smaller fragments without spin. Its barriers differed from our DFT code's by a mean 0.004 eV (0.6% of their mean size), and by at most 0.03."], "outcome": "The top is a saddle that was converged on DFT's forces, with a negative curvature along its mode. DFT relaxations from its two sides gave the structures before and after it. Those could stop at 0.05 eV/Å, so either may be a shelf and no true minimum.", "top_above_the_reactants_eV": {"rev-vdW-DF2": 1.18, "r²SCAN+rVV10": 1.35, "optB88-vdW": 1.18, "RPBE": 1.26, "range": "0.17 eV, 14% of their mean size (0.17 eV without RPBE)"}, "reaction_energy_eV": {"rev-vdW-DF2": -0.14, "r²SCAN+rVV10": -0.08, "optB88-vdW": -0.16, "RPBE": 0.16, "range": "0.32 eV, 237% of their mean size (0.08 eV without RPBE)", "signs": "differ, but only by RPBE's"}, "rates": {"about": "By transition-state theory, at kT/h over the highest in free energy of the top and the two sides, with no tunnelling, diffusion or count of equivalent paths. Where two fragments meet, a constant is per site, and is to be multiplied by both coverages. The adsorbate's atoms vibrate harmonically on a rigid slab, with imaginary modes and those under 50 cm⁻¹ raised to that, which understates the entropy of what is loosely bound.", "°C": [200, 300, 400], "forward": {"rev-vdW-DF2_zero_point_change_to_the_top_eV": 0.02, "rev-vdW-DF2_prefactor_over_the_top_at_300_°C_per_s": "6.9e+11", "log10_rate_constant_per_s": {"rev-vdW-DF2": [-0.9, 1.3, 2.9], "r²SCAN+rVV10": [-2.7, -0.2, 1.6], "optB88-vdW": [-0.9, 1.3, 2.9], "RPBE": [-1.8, 0.6, 2.3], "range": [1.8, 1.5, 1.3], "range_without_RPBE": [1.8, 1.5, 1.3]}}, "backward": {"rev-vdW-DF2_zero_point_change_to_the_top_eV": -0.04, "rev-vdW-DF2_prefactor_over_the_top_at_300_°C_per_s": "4.5e+13", "log10_rate_constant_per_s": {"rev-vdW-DF2": [0.0, 2.4, 4.1], "r²SCAN+rVV10": [-1.2, 1.5, 3.3], "optB88-vdW": [-0.2, 2.3, 4.0], "RPBE": [2.3, 4.3, 5.8], "range": [3.5, 2.8, 2.5], "range_without_RPBE": [1.2, 0.9, 0.8]}}}, "in_rev-vdW-DF2": {"apart": {"Al(N(CH3)2)3*": "Al to 2 Al and 1 Cu; N to 1 Al (×2)", "CuCl*": "Cu to 5 Al and 1 Cu; Cl to 1 Al", "Al(N(CH3)2)3Cl*": "Al to 2 Al and 1 Cu; N to 1 Al (×3)", "Cu*": "Cu to 5 Al and 1 Cu"}, "along_the_path": {"before": {"eV_against_the_top_on_the_structures_mesh": -1.09, "parting_Cu29–Cl30_Å": 2.37, "forming_Al1–Cl30_Å": 5.26, "bonded": "Al to 1 Al and 1 Cu; N to 1 Al (×2); Cu to 5 Al and 1 Cu; Cl to 1 Al"}, "top": {"eV_against_the_top_on_the_structures_mesh": 0.0, "parting_Cu29–Cl30_Å": 2.42, "forming_Al1–Cl30_Å": 2.46, "bonded": "N to 1 Al (×2); Cu to 5 Al and 1 Cu"}, "after": {"eV_against_the_top_on_the_structures_mesh": -0.72, "parting_Cu29–Cl30_Å": 3.87, "forming_Al1–Cl30_Å": 2.16, "bonded": "N to 1 Al (×2); Cu to 5 Al and 1 Cu"}}, "at_the_top": {"bonds_to_the_slab_Å": {"N6–Al(s)": [2.04], "N15–Al(s)": [1.98], "Cu29–Al(s)": [2.45, 2.52, 2.6, 2.63, 2.87], "Cu29–Cu(s)": [2.57]}, "own_bonds_Å": {"Al1–N6": 2.0, "C2–N6": 1.5, "N6–C7": 1.5, "Al1–N15": 2.06, "C11–N15": 1.5, "N15–C16": 1.5, "Al1–N24": 1.84, "C20–N24": 1.45, "N24–C25": 1.46, "Al1–Cl30": 2.46, "Cu29–Cl30": 2.42}, "bader_charge_e": -1.68, "bader_charges_e": {"Al1": 2.26, "C2": 0.26, "N6": -1.48, "C7": 0.25, "C11": 0.25, "N15": -1.47, "C16": 0.26, "C20": 0.36, "N24": -1.35, "C25": 0.34, "Cu29": -0.68, "Cl30": -0.74}, "work_function_eV": {"clean": 4.58, "with_it": 4.08}, "d_band_centre_of_the_bonded_atoms_when_clean_eV": -3.3, "largest_move_of_a_slab_atom_Å": 0.94, "wavenumbers_cm-1": "65i 48 53 74 79 87 94 112 117 131 147 153 164 169 183 187 204 210 221 229 234 236 253 269 271 307 320 338 358 363 395 456 475 500 512 586 845 847 954 978 984 1053 1057 1063 1074 1076 1082 1117 1129 1134 1139 1181 1183 1239 1365 1382 1390 1393 1408 1409 1419 1419 1423 1429 1432 1435 1443 1450 1452 1458 1459 1469 2817 2850 2868 2880 2896 2906 2917 2930 2967 2976 2977 2989 2995 3001 3008 3011 3030 3052", "structure_Å": "Al1 0.00 0.00 2.40; C2 -2.23 1.82 2.65; H3 -3.32 2.00 2.58; H4 -1.74 2.66 2.14; H5 -1.94 1.82 3.71; N6 -1.88 0.52 1.99; C7 -2.85 -0.50 2.52; H8 -3.88 -0.16 2.34; H9 -2.71 -0.66 3.60; H10 -2.70 -1.47 2.01; C11 2.63 1.21 2.41; H12 2.70 1.11 3.50; H13 2.90 0.25 1.94; H14 3.35 1.97 2.08; N15 1.24 1.61 2.02; C16 0.92 2.79 2.89; H17 1.77 3.50 2.85; H18 0.77 2.45 3.93; H19 0.04 3.32 2.53; C20 -0.61 -0.08 5.29; H21 -0.14 0.29 6.22; H22 -1.46 0.60 5.08; H23 -1.04 -1.08 5.53; N24 0.35 -0.12 4.20; C25 1.47 -0.95 4.61; H26 2.03 -0.48 5.45; H27 1.14 -1.95 4.96; H28 2.18 -1.13 3.79; Cu29 -0.24 -3.91 0.46; Cl30 -0.25 -2.44 2.38; Al(s) -2.38 0.78 0.03; Al(s) 1.24 2.10 0.10; Al(s) 0.18 -4.15 -1.94; Al(s) -0.67 -1.77 -0.79; Al(s) -0.31 -6.60 -0.55; Cu(s) 1.84 -5.26 -0.25; Al(s) 2.06 -2.74 -0.05; Al(s) -2.74 -4.45 -0.03"}}, "notes": ["Whatever has over nine atoms other than H is in a wider cell than the rest. Each energy is taken against its own cell's clean slab."], "doubts": ["Some of these results are doubtful; see the notes after them."], "notes_on_the_results": {"doubts": ["Al(N(CH3)2)3Cl* moves an atom of the slab by 0.77 Å, so it doesn't simply lie on the face as that was cut.", "The top moves an atom of the slab by 0.94 Å, so it doesn't simply lie on the face as that was cut."]}, "run_times": ["a search for a fragment's poses with the learned potential PET-MAD (124 atoms): 2,569 s on 16 vCPUs (AMD EPYC).", "a search for a step's saddles with the learned potential PET-MAD (126 atoms): 5,458 s on 16 vCPUs (AMD EPYC).", "rev-vdW-DF2 search for a saddle and its ends in our DFT code, with the learned potential PET-MAD choosing the steps (126 atoms): 2,281 s on 16 vCPUs (AMD EPYC).", "rev-vdW-DF2 relaxation of a slab in our DFT code (96 atoms): 142 s on 16 vCPUs (Intel Xeon).", "rev-vdW-DF2 single point on a slab in our DFT code, with a search for lower electronic states, 3 runs (96 to 126 atoms): 40 to 200 s each on 16 vCPUs (AMD EPYC, Intel Xeon).", "r²SCAN+rVV10 single point on a slab in our DFT code, with a search for lower electronic states, 2 runs (96 to 126 atoms): 136 to 179 s each on 16 vCPUs (Intel Xeon).", "optB88-vdW single point on a slab in our DFT code, with a search for lower electronic states, 2 runs (96 to 126 atoms): 31 to 57 s each on 16 vCPUs (AMD EPYC).", "RPBE single point on a slab in our DFT code, with a search for lower electronic states, 2 runs (96 to 126 atoms): 27 to 29 s each on 16 vCPUs (AMD EPYC).", "searches for saddles and their ends with a learned potential, and not DFT (126 atoms): 29 s on one shared H100.", "rev-vdW-DF2 force constants of an adsorbate by finite differences in our DFT code, 5 runs (126 atoms): 755 to 1,760 s each on 16 vCPUs (AMD EPYC, Intel Xeon)."]}